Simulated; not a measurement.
{"material": "amorphous Si₆₀Mg₄₀ oxide", "nominal_atomic_percent": {"Mg": 15.38, "O": 61.54, "Si": 23.08}, "how_its_cells_were_made": "The learned potential PET-MAD-S 1.6 cooled 6 melts of about 100 atoms (starting temperature 3600 to 4300 K) at 80 to 94 K/ps, with its pressure corrected to DFT's, to 45% of their starting temperature, and then to 300 K in a few ps. VASP, in r²SCAN+rVV10 without spin, then relaxed each glass's atoms and volume at 0 K. Springs kept the hot anions from pairing. So fast a quench leaves more disorder than a real glass has, and the composition may really crystallise or unmix.", "cell": "Number 3 of 6. One cell's values scatter about the glass's.", "atoms_in_the_cell": {"Mg": 15, "O": 61, "Si": 23}, "structure": {"method": "A learned potential's quench, last relaxed in r²SCAN+rVV10 by our DFT code.", "cubic_cell_side_angstrom": 10.948, "positions_angstrom": {"Mg": [[9.13, 0.8, 3.2], [2.64, 2.57, 10.27], [9.55, 6.14, 0.97], [2.32, 4.4, 2.32], [1.24, 7.72, 9.74], [5.39, 4.88, 8.34], [2.03, 7.42, 1.58], [2.94, 1.15, 2.29], [3.57, 7.98, 7.84], [2.06, 8.84, 4.49], [9.82, 10.01, 5.54], [5.39, 9.27, 10.47], [9.12, 5.21, 9.11], [7.73, 9.18, 1.77], [8.99, 7.16, 3.72]], "O": [[1.96, 8.97, 0.25], [8.12, 3.66, 4.53], [5.43, 6.79, 7.87], [4.87, 9.49, 1.36], [5.97, 3.25, 6.89], [3.27, 5.3, 7.28], [8.85, 0.19, 9.75], [0.19, 10.4, 1.48], [2.33, 0.81, 0.53], [5.29, 9.6, 4.0], [7.59, 8.27, 8.33], [9.16, 1.24, 5.09], [3.47, 2.38, 6.55], [1.59, 8.77, 8.12], [7.27, 8.84, 10.86], [1.69, 3.81, 0.57], [9.81, 5.82, 5.01], [5.3, 2.09, 4.64], [0.72, 5.06, 3.17], [0.82, 9.69, 5.63], [8.49, 6.6, 10.32], [9.35, 8.13, 5.69], [9.85, 10.04, 3.58], [0.88, 8.26, 3.01], [2.91, 7.59, 5.94], [6.14, 0.05, 9.51], [3.53, 2.92, 2.85], [3.43, 8.03, 3.16], [8.13, 2.69, 2.24], [3.02, 6.84, 9.38], [6.05, 4.11, 3.02], [1.26, 5.03, 9.2], [0.53, 10.81, 9.91], [7.71, 6.3, 6.53], [7.2, 1.94, 10.87], [10.01, 6.3, 7.76], [6.31, 8.45, 6.02], [3.51, 5.5, 4.53], [2.12, 0.24, 7.18], [1.62, 2.47, 8.63], [5.37, 0.6, 6.9], [7.81, 0.2, 1.89], [10.44, 10.4, 7.63], [1.24, 5.43, 5.77], [3.84, 1.21, 8.87], [5.57, 6.9, 3.89], [4.47, 9.51, 8.63], [8.86, 3.33, 6.87], [7.54, 8.42, 3.55], [3.88, 4.23, 9.48], [7.31, 4.39, 8.72], [10.73, 3.36, 4.98], [8.42, 5.45, 2.53], [10.09, 4.52, 10.71], [9.53, 8.1, 1.86], [0.74, 6.4, 0.41], [3.53, 5.91, 1.99], [5.62, 1.72, 2.06], [9.79, 8.77, 9.71], [7.52, 1.74, 8.24], [2.99, 10.47, 3.21]], "Si": [[9.25, 2.83, 5.38], [7.47, 0.97, 9.62], [9.33, 6.69, 6.4], [6.74, 7.43, 7.21], [2.83, 5.31, 8.89], [0.7, 4.85, 10.74], [4.2, 9.49, 2.8], [5.1, 2.8, 3.19], [7.15, 1.59, 1.49], [4.1, 6.5, 3.37], [4.91, 0.07, 8.38], [8.26, 8.09, 9.82], [6.21, 8.33, 4.41], [2.62, 1.65, 7.77], [7.45, 3.22, 7.65], [1.36, 10.47, 0.32], [7.71, 4.11, 3.05], [10.63, 9.18, 2.47], [0.2, 4.91, 4.66], [1.08, 9.95, 7.19], [10.12, 10.3, 9.24], [5.02, 2.06, 6.22], [2.73, 5.99, 5.89]]}}, "density": {"method": "The volume that VASP's r²SCAN+rVV10 gave after the learned potential's quench.", "known_error": "It was 4% from the measured density (root mean square) in 45 oxide glasses and dense films.", "g_per_cm3": 2.51}, "thermal_conductivity": {"method": "Calculated by the harmonic theory of Allen and Feldman, in r²SCAN+rVV10 without spin, by our plane-wave PAW DFT code. That relaxed the cell's atoms again at its volume, to 0.003 eV/Å, and found its force constants by perturbation theory, at 500 eV and Γ. They were interpolated to 4×4×4 wavevectors, with the long-ranged forces of the Born charges. A mode's diffusivity sums its couplings to the others by the heat flux, and we gave that sum's delta function a Gaussian's standard deviation of 1.4 meV, which is four spacings of the lower half of the modes. The modes have Bose–Einstein statistics, and the structure is frozen at every temperature. Anharmonicity, the long free paths of sound waves, any electrons' heat and a film's interfaces are left out.", "known_error": "It usually reads low, and it failed its check on films. For about 55 bulk oxide glasses at room temperature, it gave a median 0.8 of the measured value, and 0.65 to 1.1 for eight in ten. About a quarter of those were measured as diffusivities, which we multiplied by our own heat capacities. For 19 oxide and nitride films the median was 0.8 too, but that range was 0.5 to 1.6, and it predicted the changes between one laboratory's films no better than assuming none. In–Zn and In–Ga–Zn oxides read 0.45 to 0.75, and no oxide of Hf or Zr could be checked. Other temperatures are nearly unchecked, and the cold values can be much lower still, as Si₃N₄'s was at 100 K.", "at_300_k_w_per_m_k": 0.888, "along_x_y_and_z_at_300_k_w_per_m_k": [0.915, 0.749, 1.0], "by_temperature_w_per_m_k": {"100 K": 0.433, "150 K": 0.612, "200 K": 0.735, "250 K": 0.823, "300 K": 0.888, "400 K": 0.975, "500 K": 1.03, "600 K": 1.06}}, "dielectric_response": {"method": "Perturbation theory in r²SCAN+rVV10 by our DFT code, on a shifted 2×2×2 mesh, with the ions' part from the harmonic modes at Γ. One soft mode can dominate that part in a cell.", "known_error": "These weren't themselves checked against measurements. In 356 oxide cells both constants were a median 2% above those of a method in VASP, whose static constant erred by about 25% against measured oxides. That one was 1.6 to 1.8 times too high for five of nine films with much La or Zr, and only 0.4 to 0.6 of the four highest measured constants, those of Nb₂O₅, SrTa₂O₆, LaLuO₃ and a bismuth borate.", "electronic_dielectric_constant": 2.37, "static_dielectric_constant": 6.31, "mean_born_charges_e": {"Mg": 2.0, "O": -1.64, "Si": 3.03}}, "run_times": ["r²SCAN+rVV10 relaxation, perturbation theory with a field and Allen–Feldman sums in our DFT code (99 atoms): 361 s on 16 vCPUs (AMD EPYC)."]}